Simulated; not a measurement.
{"material": "amorphous Co₈₆Hf₁₄", "nominal_atomic_percent": {"Co": 86.0, "Hf": 14.0}, "how_its_cells_were_made": "The learned potential PET-OMat-S 1.0 cooled 4 melts of about 100 atoms (starting temperature 1600 to 2000 K) at 13 to 15 K/ps, with its pressure corrected to DFT's, to 45% of their starting temperature, and then to 300 K in a few ps. VASP, in r²SCAN at one k-point, with collinear spin from a ferromagnetic start, then relaxed each glass's atoms and volume at 0 K. So fast a quench leaves more disorder than a real glass has, and the composition may really crystallise or unmix.", "cell": "Number 2 of 4. One cell's values scatter about the glass's.", "atoms_in_the_cell": {"Co": 86, "Hf": 14}, "structure": {"method": "A learned potential's quench, relaxed in r²SCAN by VASP.", "cubic_cell_side_angstrom": 10.705, "positions_angstrom": {"Co": [[0.74, 0.91, 2.03], [8.79, 3.45, 7.91], [8.11, 6.25, 4.95], [0.87, 3.42, 2.42], [4.66, 6.13, 3.63], [9.87, 0.66, 0.2], [4.94, 2.39, 8.68], [4.38, 0.21, 3.45], [6.3, 0.35, 9.46], [1.72, 7.12, 0.71], [0.24, 3.16, 6.9], [3.61, 5.15, 5.57], [6.24, 4.33, 7.9], [7.93, 5.77, 7.25], [7.89, 5.12, 9.54], [7.61, 1.28, 0.87], [1.73, 8.0, 2.82], [2.42, 3.21, 6.11], [8.13, 6.94, 0.17], [2.23, 2.34, 4.0], [5.8, 9.62, 5.07], [1.64, 0.46, 10.3], [9.39, 1.35, 6.89], [5.8, 8.88, 10.57], [10.38, 7.63, 10.2], [10.24, 7.44, 1.81], [0.38, 7.51, 8.01], [6.76, 0.13, 3.1], [1.18, 3.93, 9.03], [5.0, 8.94, 7.82], [8.68, 7.56, 8.55], [3.49, 9.59, 5.84], [3.96, 7.72, 9.74], [9.38, 3.07, 10.15], [3.95, 0.29, 9.74], [0.21, 1.74, 8.75], [0.86, 2.59, 0.25], [8.52, 1.09, 9.05], [2.09, 6.23, 9.36], [5.61, 8.9, 2.22], [6.47, 7.54, 3.9], [4.91, 0.49, 7.25], [7.85, 2.37, 3.3], [3.52, 1.22, 5.59], [8.09, 9.46, 9.74], [5.83, 1.4, 5.02], [3.46, 4.25, 8.12], [8.0, 0.7, 5.07], [2.45, 4.63, 0.39], [5.29, 2.44, 0.29], [2.82, 7.87, 7.51], [6.26, 6.62, 1.54], [1.15, 0.74, 6.37], [5.73, 2.25, 2.61], [6.41, 7.18, 8.96], [8.24, 8.94, 4.44], [3.92, 8.45, 3.63], [2.55, 10.21, 7.92], [2.43, 7.24, 4.97], [10.08, 5.42, 8.63], [3.08, 2.7, 10.03], [4.83, 3.13, 6.44], [2.66, 1.84, 7.95], [1.09, 8.8, 6.19], [4.44, 3.41, 4.14], [6.89, 1.81, 7.39], [9.39, 7.94, 6.4], [9.58, 2.54, 1.75], [4.81, 4.4, 1.89], [6.78, 7.63, 6.47], [5.88, 5.49, 5.73], [6.64, 4.9, 3.5], [9.99, 10.13, 5.48], [1.84, 8.78, 9.62], [4.58, 6.31, 7.72], [7.05, 2.85, 9.58], [10.4, 9.33, 3.22], [9.74, 4.97, 6.08], [9.13, 0.42, 2.84], [3.96, 6.88, 1.37], [0.81, 4.4, 4.67], [9.38, 4.46, 3.42], [5.43, 0.24, 1.1], [0.42, 9.49, 0.91], [4.61, 7.51, 5.73], [8.37, 6.44, 2.6]], "Hf": [[3.15, 1.96, 1.72], [8.18, 9.15, 1.56], [3.14, 9.49, 1.18], [10.55, 6.93, 4.33], [10.36, 2.04, 4.47], [10.46, 9.93, 8.49], [1.84, 10.37, 3.99], [10.47, 5.15, 0.69], [2.43, 5.33, 2.91], [1.5, 5.64, 6.85], [7.58, 3.49, 5.54], [7.47, 4.07, 1.25], [4.99, 5.09, 10.13], [7.53, 9.95, 7.19]]}}, "density": {"method": "The volume that VASP's r²SCAN gave after the learned potential's quench.", "known_error": "Against 31 measured amorphous metals it was 3% high on average, and its root-mean-square error in a change was 9%.", "g_per_cm3": 10.2}}